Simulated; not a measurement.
{"formula": "SrPb2NpO6", "space_group": "R3", "property": "magnetic ground state among collinear orders", "method": {"name": "r²SCAN+U (U = 1 eV on Np)", "program": "dft", "known_error": "Our tests don't give its error for the magnetic order of a compound of Np or Pu, and it can choose the wrong order, or give one to a crystal that really has none."}, "notes": ["The moments are spins alone, and a site's is that within a sphere whose radius is about 0.4 of its atom's shortest bond.", "A label such as O1 counts that element's sites, in the structure's order.", "The values with spin–orbit coupling rest on a further run, with no atom moved and the spins started along c. All the others leave it out. A small change in an actinide's spin doesn't show that the coupling matters little.", "The moments on neptunium are the spins alone, without the orbital moment, which opposes the spin and is usually as large or larger. The real moments on neptunium, and their order, may be quite different, or they may vanish.", "With spin–orbit coupling a gap in r²SCAN+U is usually too narrow, so it needn't be nearer the real one than the gap without."], "caution": "Some of these results are doubtful; see the notes after them.", "structure": {"cell": {"a": 6.158, "c": 15.259}, "sites": [["Sr", "3a", 0, 0, 0], ["Pb", "3a", 0, 0, 0.2238], ["Pb", "3a", 0, 0, 0.7303], ["Np", "3a", 0, 0, 0.5101], ["O", "9b", 0.0342, 0.758, 0.5961], ["O", "9b", 0.0777, 0.3468, 0.108]], "relaxed_in": "r²SCAN+U (U = 1 eV on Np)", "starting_structure": "a calculated one from the Alexandria database"}, "values": {"magnetic_order": "ferromagnetic", "kind_of_order_is_decided_in_this_method": false, "net_moment_μB_per_formula_unit": 1.0, "magnetisation_T": 0.07, "site_moments_μB": {"Np": 1.08, "O1": -0.05, "O2": -0.05}, "with_spin_orbit": {"sizes_of_spin_moments_μB": {"Np": 0.99}, "net_spin_moment_μB_per_formula_unit": 0.94}, "without_it_on_the_same_k_points": {"sizes_of_spin_moments_μB": {"Np": 1.08}, "net_spin_moment_μB_per_formula_unit": 1.0}, "list_of_orders": [{"order": "spins opposed in 2/3 of the Np–Np pairs at 6.16 Å and 1/3 at 6.21 Å", "energy_meV_per_magnetic_atom": 0.0}, {"order": "parallel spins", "energy_meV_per_magnetic_atom": 0}, {"order": "spins opposed in none of the Np–Np pairs at 6.16 Å and all at 6.21 Å", "energy_meV_per_magnetic_atom": 0.1}, {"order": "spins opposed in 2/3 of the Np–Np pairs at 6.16 Å and 2/3 at 6.21 Å", "energy_meV_per_magnetic_atom": 0.2}]}, "ground_state": {"method": "r²SCAN+U", "program": "dft", "energy_above_hull_meV_per_atom": 84}, "notes_on_the_results": {"notes": ["By their coarse meshes of k-points, the list's energies can be several meV off.", "The lowest orders that were compared lie within 1 meV per magnetic atom of each other, so in this method the crystal would order only below about 10 K, if at all, unless other pairs of spins couple more strongly.", "The magnetic order is undecided, since the lowest states are too close to rank with confidence. One of them has opposed spins and no net moment, and the values are for another.", "This is the lowest state found from five collinear starts. The list's distances and energies, per Np, are from rougher runs with fewer k-points, on the structure relaxed from parallel spins. With the full k-points, and relaxed only where that promised a gain, the best other state lies within 0.1 meV per Np of it. The list leaves out the state without moments, which lies at +901.", "The electrons with a U may settle in several states, and this is the lowest that a search found in this cell."]}}